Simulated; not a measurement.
{"formula": "AgScSnSe3", "space_group": "Cmcm", "property": "effective masses", "method": {"name": "r²SCAN without spin–orbit coupling or phonons, as the bare bands' conductivity masses, averaged over each edge's carriers at 300 K", "program": "The DFT code and BoltzTraP2 26.3.1", "known_error": "In our tests against HSE06 with spin–orbit coupling, r²SCAN's mean masses were 8% off for the electrons of 12 semiconductors and 13% off for the holes of nine, which were mostly too light."}, "notes": ["A carrier's mass is the harmonic mean over directions.", "The distance to the next band is the least at one k-point, among the states within 0.1 eV of the edge.", "Spin–orbit coupling on its heavy atoms can change the masses markedly.", "Coordinates of k are in the reciprocal axes of the conventional cell.", "The remaining notes are on the crystal's structure and ground state.", "r²SCAN puts Cu's and Ag's filled d levels too high, so such a compound's gap is typically 0.6 to 1.1 eV too narrow, and can close."], "caution": "The crystal's structure or ground state is in some doubt; see the notes after the results.", "structure": {"cell": {"a": 3.925, "b": 14.35, "c": 10.698}, "sites": [["Ag", "4c", 0, 0.3345, 0.25], ["Sc", "4a", 0, 0, 0], ["Sn", "4c", 0, 0.6765, 0.25], ["Se", "4c", 0, 0.0422, 0.25], ["Se", "8f", 0, 0.371, 0.0195]], "relaxed_in": "r²SCAN", "starting_structure": "a calculated one from the Open Quantum Materials Database"}, "values": {"electron_mass_mₑ": 0.62, "electron_masses_by_direction_mₑ": {"along b": 0.54, "along c": 0.64, "along a": 0.69}, "electron_density_of_states_mass_mₑ": 2.2, "effective_density_of_conduction_states_at_300_K_per_cm3": 8.1e+19, "conduction_bottom_at": "near k = (0.5, 0.5, 0.46)", "distance_to_the_next_conduction_band_eV": 0.0, "hole_mass_mₑ": 0.67, "hole_masses_by_direction_mₑ": {"along b": 0.34, "along a": 1.1, "along c": 1.6}, "hole_density_of_states_mass_mₑ": 0.82, "effective_density_of_valence_states_at_300_K_per_cm3": 1.9e+19, "valence_top_at": "Γ", "distance_to_the_next_valence_band_eV": 0.23}, "ground_state": {"method": "r²SCAN", "program": "dft", "energy_above_hull_meV_per_atom": 50, "magnetic_order": "none"}, "notes_on_the_results": {"notes": ["The remaining notes are on the crystal's structure and ground state.", "The crystal's relaxation moved far from the starting structure."]}, "run_times": {"this_property": ["r²SCAN single point with band energies, 6 runs (12 atoms, 96 k-points): from 15 s (bands at 48 k-points) to 32 s (bands at 263 k-points) on 16 vCPUs (Intel Xeon), summing to 2.4 min.", "BoltzTraP2, band interpolation and Boltzmann transport (12 atoms, 7 bands, 788 irreducible k-points): 21 s on 4 vCPUs (AMD EPYC).", "Together these used 39 vCPU-minutes."]}}